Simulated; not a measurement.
{"formula": "C4H12N10O8", "space_group": "P-1", "property": "orbital make-up of the electronic states", "method": {"name": "r²SCAN+rVV10, with Löwdin's projections of the states", "program": "our DFT code", "known_error": "In our tests on 61 crystals, our DFT code and VASP agreed within 0.05 eV on a centre and 1 point on a share nine times in ten, but another choice of orbitals often changes a share by 10 to 60% of itself, and typically moves a centre by 0.1 eV, or by 0.3 for an early metal's d and 0.7 for a metal's p."}, "notes": ["Our DFT code projects the states on free atoms' orbitals, made orthogonal by Löwdin's method, and our own script averages over energy, so counts and shares are approximate.", "A shell's centre is the mean energy of the middle 80% of its filled states, over all its element's atoms, and its marks are the means around their 10% and 90% points. Its count includes its share of the bonds, so a formally empty shell has one too.", "Energies are from the valence-band top, and states are counted down to −12 eV. A shell may have gaps between its marks, so its centre is a mean and needn't be a level. Weight in a distant band can pull a mark far out, and the centre too.", "The shares of the highest filled and the lowest empty state are means over any states that are degenerate with them. Those within 0.3 eV can differ, since a flatter band nearby can outweigh that state.", "The rest of the states lies in shells that aren't named, such as most elements' outer s, or in no orbital, as between the atoms."], "caution": "Some of these results are doubtful; see the notes after them.", "structure": {"cell": {"a": 6.272, "b": 6.735, "c": 8.194, "alpha": 69.21, "beta": 84.22, "gamma": 71.49}, "sites": [["C", "2i", 0.0608, 0.3886, 0.0041], ["C", "2i", 0.21, 0.0468, 0.0768], ["H", "2i", 0.0958, 0.3103, 0.402], ["H", "2i", 0.206, 0.3246, 0.5576], ["H", "2i", 0.2803, 0.9487, 0.6173], ["H", "2i", 0.2967, 0.6739, 0.6874], ["H", "2i", 0.3759, 0.7807, 0.818], ["H", "2i", 0.4681, 0.2444, 0.3592], ["O", "2i", 0.1601, 0.4673, 0.7023], ["O", "2i", 0.2249, 0.2355, 0.4816], ["O", "2i", 0.2698, 0.7595, 0.337], ["O", "2i", 0.3651, 0.6834, 0.0976], ["N", "2i", 0.0988, 0.2033, 0.1442], ["N", "2i", 0.1533, 0.3345, 0.8598], ["N", "2i", 0.2478, 0.1151, 0.9051], ["N", "2i", 0.2861, 0.8157, 0.1781], ["N", "2i", 0.3708, 0.7883, 0.6917]], "relaxed_in": "r²SCAN+rVV10", "starting_structure": "a measured one from the Crystallography Open Database"}, "values": {"filled_shells": {"C 2p": {"electrons_per_atom": 2.1, "centre_eV": -6.11, "lower_mark_eV": -11.0, "upper_mark_eV": -1.1}, "H 1s": {"electrons_per_atom": 0.4, "centre_eV": -7.57, "lower_mark_eV": -8.4, "upper_mark_eV": -6.1}, "O 2p": {"electrons_per_atom": 4.6, "centre_eV": -3.93, "lower_mark_eV": -8.5, "upper_mark_eV": -1.5}, "N 2p": {"electrons_per_atom": 3.1, "centre_eV": -6.23, "lower_mark_eV": -9.7, "upper_mark_eV": -1.9}}, "shares_within_0.3_eV_of_the_valence_band_top_percent": {"O 2p": 50, "C 2p": 30, "N 2p": 18, "the rest": 1}, "shares_within_0.3_eV_of_the_conduction_band_bottom_percent": {"N 2p": 47, "O 2p": 46, "C 2p": 3, "the rest": 3}, "shares_of_the_highest_filled_state_percent": {"O 2p": 43, "C 2p": 36, "N 2p": 19, "the rest": 1}, "shares_of_the_lowest_empty_state_percent": {"O 2p": 47, "N 2p": 46, "C 2p": 5, "the rest": 2}}, "ground_state": {"method": "r²SCAN+rVV10", "program": "our DFT code", "energy_above_hull_meV_per_atom": 390, "magnetic_order": "none"}, "notes_on_the_results": {"notes": ["What a shell has below the lowest energy that is counted, as in the 2s bands of N, O and F, is left out, so its count can be short. That limit may run through a band here, so the marks and centres of C 2p may depend on it.", "The remaining notes are on the crystal's structure and ground state.", "In our tests on crystals of molecules, so narrow a gap in r²SCAN+rVV10 was typically 25 to 40% narrower than HSE06's, which may itself be too narrow."]}, "run_times": {"this_property": ["Our DFT code, r²SCAN+rVV10 single point with density of states (34 atoms, 80 k-points, 720-point k-mesh for the density of states): 71 s on 16 vCPUs (AMD EPYC)."]}}